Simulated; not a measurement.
{"formula": "ZnGaAlTe4", "space_group": "I-4", "property": "electronic permittivity and Born charges", "method": {"name": "HSE06 perturbation theory, with the ions held, on the structure from r²SCAN+rVV10", "program": "dft", "known_error": "In our tests of HSE06 on 19 crystals without moments, the electronic permittivity was typically 2% from the measured one, and at worst 35% too low."}, "notes": ["The indices and the reflectance, at normal incidence, hold well below the gap and above the vibrations, and the polarisability is by Clausius and Mossotti's relation. A single permittivity is a mean over directions, and the single index and the reflectance follow from the mean electronic permittivity. The principal indices are listed lowest first, and the birefringence is their spread.", "Tensors have x along a and y in the plane of a and b, and a Born tensor is that of the atom at its site's listed position, with a row for each direction of the field.", "The structure's stability wasn't tested in HSE06.", "The values leave out spin–orbit coupling.", "The remaining notes are on the crystal's structure and ground state.", "The gap in r²SCAN+rVV10 is typically 20 to 30% too narrow, by our tests.", "With spin–orbit coupling a gap in r²SCAN+rVV10 is usually too narrow, so it needn't be nearer the real one than the gap without."], "caution": "Some of these results are doubtful; see the notes after them.", "structure": {"cell": {"a": 5.988, "c": 11.8}, "sites": [["Zn", "2a", 0, 0, 0], ["Ga", "2b", 0, 0, 0.5], ["Al", "2c", 0, 0.5, 0.25], ["Te", "8g", 0.2336, 0.2634, 0.6335]], "relaxed_in": "r²SCAN+rVV10", "starting_structure": "a calculated one, made by putting other elements into a structure from the Materials Project or the Crystallography Open Database and relaxing it with the learned potential PET-OMat"}, "values": {"electronic_permittivity": 7.89, "refractive_index": 2.81, "principal_refractive_indices": [2.805, 2.805, 2.82], "birefringence": 0.015, "reflectance_below_the_gap": 0.226, "electronic_polarisability_Å3_per_formula_unit": 35.2, "electronic_permittivity_tensor": [[7.87, 0, 0], [0, 7.87, 0], [0, 0, 7.95]], "born_charges_e": [{"site": "Zn", "mean": 2.09, "tensor": [[2.2, -0.29, 0], [0.29, 2.2, 0], [0, 0, 1.86]]}, {"site": "Ga", "mean": 2.56, "tensor": [[2.59, 0.42, 0], [-0.42, 2.59, 0], [0, 0, 2.49]]}, {"site": "Al", "mean": 2.4, "tensor": [[2.19, -0.25, 0], [0.25, 2.19, 0], [0, 0, 2.82]]}, {"site": "Te", "mean": -1.76, "tensor": [[-1.88, -0.42, -0.39], [-0.49, -1.61, 0.4], [-0.4, 0.47, -1.79]]}]}, "ground_state": {"method": "r²SCAN+rVV10", "program": "dft", "energy_above_hull_meV_per_atom": 1, "magnetic_order": "none"}, "notes_on_the_results": {"notes": ["Where the gap without exact exchange is narrow or closed, as it is here, HSE06's electronic permittivity can be far off."]}, "run_times": {"this_property": ["HSE06 single point (7 atoms, 3×3×3 k-mesh): 19 s on 16 vCPUs (Intel Xeon).", "HSE06 DFPT permittivity and Born charges with their ground state (7 atoms, 3×3×3 k-mesh, 6×6×6 k-mesh for the field's response in a reduced basis, 8×8×8 k-mesh for the sum of the electric susceptibility, 2×2×2 k-mesh for the exact exchange in that response): 6.7 min on 32 vCPUs (Intel Xeon).", "Together these used 3.6 vCPU-hours."]}}